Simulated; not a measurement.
{"formula": "Co5SbO8", "space_group": "C2/c", "property": "a calculation that gave no result", "of": {"calculation": "the spins' linear response", "settings": {"transition": "Curie", "functional": "r2SCAN"}}, "method": {"name": "the spins' linear response, for the crystal as relaxed in r²SCAN+U (U = 2.3 eV on Co)", "program": "dft"}, "notes": ["The remaining notes are on the crystal's structure and ground state.", "In our tests on oxides, the gap in r²SCAN with a U missed measured ones by 0.5 eV on average, and was about as often too wide as too narrow.", "r²SCAN+U can choose the wrong magnetic order, or give one to a crystal that really has none."], "structure": {"cell": {"a": 10.343, "b": 5.952, "c": 10.682, "beta": 108.98}, "sites": [["Co", "4a", 0, 0, 0], ["Co", "4b", 0, 0.5, 0], ["Co", "4c", 0.25, 0.25, 0], ["Co", "8f", 0.1812, 0.2502, 0.298], ["Sb", "4e", 0, 0.7499, 0.25], ["O", "8f", 0.1124, 0.2344, 0.1038], ["O", "8f", 0.1146, 0.0181, 0.8719], ["O", "8f", 0.1138, 0.2446, 0.6302], ["O", "8f", 0.1163, 0.4786, 0.8694]], "relaxed_in": "r²SCAN+U (U = 2.3 eV on Co)", "starting_structure": "a calculated one from the Materials Project"}, "ground_state": {"method": "r²SCAN+U", "program": "dft", "energy_above_hull_meV_per_atom": 16, "magnetic_order": "ferrimagnetic", "kind_of_order_is_decided_in_this_method": false}, "notes_on_the_results": {"notes": ["The calculation in r²SCAN gave no ordering temperature. The response leaves out the U with which the crystal was relaxed. The response didn't end in the time that it was given, so there are no values."]}, "run_times": {"this_calculation": ["r²SCAN single point (28 atoms, 64 k-points, spin-polarised, light settings): 68 s on 16 vCPUs (AMD EPYC).", "r²SCAN single point with exchange couplings, unfinished (28 atoms, 300 k-points, spin-polarised): 5.0 h on 32 vCPUs (AMD EPYC).", "Together these used 160 vCPU-hours."]}}